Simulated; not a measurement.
{"defect": "interstitial O", "place": "3.3 Å into the amorphous Al₂O₃ from interface 1, β-Ga₂O₃(-201) under amorphous Al₂O₃", "stack": "amorphous Al₂O₃ on β-Ga₂O₃(-201)", "series": ["interstitial O in a stack of amorphous Al₂O₃ on β-Ga₂O₃(-201), by its depth at interface 1, β-Ga₂O₃(-201) under amorphous Al₂O₃"], "model": "The clean cell has 270 atoms and is 10.6 × 10.6 Å in the plane. It repeats 14 Å of β-Ga₂O₃ and 11 Å of amorphous Al₂O₃, with no vacuum. The periodic stack has 14 Å of β-Ga₂O₃(-201), at its own lattice, and 11 Å of amorphous Al₂O₃, with two abrupt interfaces and no hydrogen. The glass was melted and quenched between the crystal's faces, with springs to keep the crystal whole, on the learned potential NEP89, and then annealed on the learned potential PET-MAD, while a restraint kept the layers from polarising along the normal. This one was chosen from 8 that r²SCAN relaxed, by their energies, gaps, built-in fields and odd coordinations. r²SCAN aged it by keeping whichever of 350 local disturbances lowered it, and relaxed its atoms and its period. It keeps a mean in-plane tension of 4 GPa, the interfaces' own included. It is one model of many possible local structures. The Al₂O₃ has partly ordered, following the crystal, with its O in five planes, so it is no true glass, though its band edges are taken as the glass's.", "method": "Plane-wave PAW DFT in our DFT code, with waves that fade out about a cutoff of 510 eV and end at 561, the one k-point (¼, ¼, ¼) and 0.01 eV of Gaussian smearing. The meta-GGA r²SCAN and the screened hybrid HSE06 each relaxed all the atoms, at a fixed lattice. The learned potential PET-MAD, which knows no charge, relaxed 76 starts near this site and proposed 32 forms. Rough neutral single points, and then the relaxed states' orbitals, suggested which charges could be stable with the Fermi level between about 0.0 and 5.8 eV on HSE06's scale below. No charge past ±4 was tried, nor past ±2 in a cell that differs from the clean one only by an O atom or an added H. r²SCAN relaxed the likeliest forms, and some that were built by rule, with the charge +2, +1, 0, −1 or −2. In each charge that it held, it also relaxed any new form among the lowest two that another learned potential found from those forms and 32 or more distortions. That search had two rounds, whose starts and forms are counted together, repeats included. The second had more and other distortions, and handed up to twice as many forms to r²SCAN. Where the added atom had taken a like atom's site, the atoms were numbered anew so that the interstitial comes last, if that centred the model of the images better or let a lower form at the same place count. HSE06 relaxed the lowest of them and further starts, with the charge +2, +1, 0, −1 or −2. Each charge's lowest state was then solved again, in every functional, with a free spin and a search for lower electronic states. A charge counts only if it stays at the defect. Its periodic images are removed by this study's own solution of Komsa and Pasquarello's model, with a Gaussian charge and a fitted dipole between layers of calculated permittivity, lined up at the far atoms. As a check, HSE06 relaxed each state again in a cell of twice the area, without that search. A layer's band edges are calculated apart, in the same functional on a k-mesh, and lined up by the potential at its inner atoms. They are the bulk material's, and lack a thin layer's confinement, though a monolayer's are those of the lone sheet. A crystal's have r²SCAN's shift from spin–orbit coupling, which nothing else has, and a glass's lie in the tails of its bands. No energy has vibrations or temperature.", "known_errors": "Against 10 measured levels of dangling bonds at Si and SiC under SiO₂, HSE06 was 0.58 eV off on average (28% of the gap). That failed our check, as it did no better between like cases than predicting no change. On Si its +1/0 levels were on average 0.31 eV too low (28%), and its 0/−1 levels 0.13 eV too high (12%). On SiC those of a C adatom over a second-layer C, which may not be the measured centre, were 2.01 eV too high (62%). Against 46 measured levels of main-group defects in bulk crystals, placed in the middle of such stacks' channels, HSE06 gave a value for 43, and was 0.13 eV off on average (7% of the gap). That missed our marks, but beat predicting no change between like cases. Against 24 measured levels of transition metals placed likewise, HSE06 was 0.18 eV off on average (13% of the gap). That passed our check. Against 9 measured levels in insulators, which are less surely assigned, HSE06 gave a value for 7, and was 0.54 eV off on average (8% of the insulator's calculated gap), mostly too low. That missed our marks, but beat predicting no change between like cases. Against 36 measured valence offsets at insulators, HSE06 was 0.73 eV off on average (36% of their size), mostly too low. That missed our marks, but beat predicting no change between like cases. HSE06's isotropic hyperfine couplings were a median of 22% from 9 measured ones. That missed our marks, but beat predicting no change between like cases. This stack's HSE06 barrier for holes from β-Ga₂O₃ into amorphous Al₂O₃, as a mean over its interfaces, is 0.77 eV (14% of the latter layer's calculated gap) under the median of 3 laboratories' measurements, which span 0.8 eV. A 4×4 k-mesh moved r²SCAN's formation energies of seven defects by up to 0.03 eV (about 1%) in a stack on Si that is 12 Å wide, and a Si vacancy's by 0.18 eV (about 5%) in one of 11 Å. The search for forms had one round unless the method says two, and it can miss a lower one, above all in a glass. After one round, a harder search put some charge over 0.1 eV lower in r²SCAN in 18 of 70 random defects, by 0.55 eV on average (19% of those formation energies) and up to 1.3. After two, a third round did so in 8 of 50 others, by 0.47 eV on average (23% of those formation energies) and up to 1.0. A state with fewer than two unpaired electrons had our DFT code's light search for lower electronic states, and its standard one lowered none of 180 such states. In 139 defects, VASP's r²SCAN levels on the same structures differed by 0.02 eV on average (0.8% of the first layer's HSE06 gap).", "notes": ["The defect may have further levels in its own layer's wider gap, since a charge whose orbital lies in the bands of β-Ga₂O₃ can't be kept on it here.", "A level within about 1 eV of an edge of amorphous Al₂O₃ may be that of a carrier which the glass traps by itself, beside the defect.", "In charge −1 it lies 0.2 Å into the amorphous Al₂O₃ from interface 1, β-Ga₂O₃(-201) under amorphous Al₂O₃.", "In charge −2 it lies 0.1 Å into the amorphous Al₂O₃ from interface 1, β-Ga₂O₃(-201) under amorphous Al₂O₃.", "In HSE06 the valence band of amorphous Al₂O₃ reaches into the gap of β-Ga₂O₃, to 0.68 eV, so a level or a Fermi level under that lies in that band.", "At a level outside the gap of β-Ga₂O₃, one of the two charges would in time give its carrier to those bands. It stays at the defect here, since this thin cell's gap is wider or its own atoms hold it."], "conventions": "Edges, levels and orbitals count from each functional's own valence edge of β-Ga₂O₃, where that layer comes nearest to the defect. A formation energy has the Fermi level there, and exchanges atoms with O₂ molecules. Atoms keep their numbers in the clean stack. The near atoms' places count from the defect's centre, with z across the layers. Each is at its periodic image nearest that, so a bond may cross the cell's edge. An IAO charge is an atom's charge in our DFT code's intrinsic atomic orbitals. A distortion includes any shift of whole layers against each other, which so small a cell can exaggerate.", "band_edges_eV": {"HSE06": {"β-Ga₂O₃": {"valence": 0.0, "conduction": 4.19}, "amorphous Al₂O₃": {"valence": 0.68, "conduction": 6.12}}, "HISS": {"β-Ga₂O₃": {"valence": 0.0, "conduction": 5.35}, "amorphous Al₂O₃": {"valence": 0.74, "conduction": 7.24}}, "TASK": {"β-Ga₂O₃": {"valence": 0.0, "conduction": 4.22}, "amorphous Al₂O₃": {"valence": 0.72, "conduction": 6.84}}, "r²SCAN": {"β-Ga₂O₃": {"valence": 0.0, "conduction": 3.02}, "amorphous Al₂O₃": {"valence": 0.66, "conduction": 5.04}}, "G₀W₀ from HSE06, in the bulk crystal, on HSE06's scale, with no like correction to the defect's levels": {"known_error": "G₀W₀'s edges aren't shown to be better than the hybrids'. It has no vertex terms or vibrations, its gap of Si is 1.41 eV, or 26% over the 1.12 measured at room temperature, and a start from r²SCAN made seven crystals' gaps 6 to 15% narrower.", "β-Ga₂O₃": {"valence": -1.09, "conduction": 4.38}}}, "lowest held charges as the Fermi level rises through the gap of β-Ga₂O₃": {"HSE06": ["+2", "+1", "0", "−2"], "HISS": ["+2", "+1", "0", "−2"], "TASK": ["+2", "+1", "0", "−2"], "r²SCAN": ["+1", "0", "−2"]}, "charge_transition_levels": [{"charges": "+2/+1", "eV": {"HSE06": 0.7, "HISS": 1.06, "TASK": 0.03}, "against β-Ga₂O₃": {"in the gap": ["HSE06", "HISS", "TASK"]}, "in_HSE06": {"both_charges_can_be_the_lowest": true, "mass_weighted_distortion_angstrom_root_u": 16.6, "note": "The two charges differ in their bonds, so the distortion and any relaxation energy include that rebonding, which may have a barrier.", "from the edges of β-Ga₂O₃, eV": {"over_valence": 0.7, "under_conduction": 3.49}, "from the edges of amorphous Al₂O₃, eV": {"over_valence": 0.03, "under_conduction": 5.41}, "eV in a cell of twice the area": 0.74}}, {"charges": "+1/0", "eV": {"HSE06": 1.22, "HISS": 1.87, "TASK": 0.4, "r²SCAN": 0.46}, "against β-Ga₂O₃": {"in the gap": ["HSE06", "HISS", "TASK", "r²SCAN"]}, "in_HSE06": {"both_charges_can_be_the_lowest": true, "mass_weighted_distortion_angstrom_root_u": 2.7, "from the edges of β-Ga₂O₃, eV": {"over_valence": 1.22, "under_conduction": 2.97}, "from the edges of amorphous Al₂O₃, eV": {"over_valence": 0.54, "under_conduction": 4.89}, "at the fixed atoms of charge +1": {"vertical_level_eV": 2.76, "relaxation_energy_eV": 1.54}, "eV in a cell of twice the area": 1.17}}, {"charges": "0/−1", "eV": {"HSE06": 4.52, "HISS": 5.42, "TASK": 3.43, "r²SCAN": 3.36}, "against β-Ga₂O₃": {"over the conduction edge": ["HSE06", "HISS", "r²SCAN"], "in the gap": ["TASK"]}, "in_HSE06": {"both_charges_can_be_the_lowest": false, "mass_weighted_distortion_angstrom_root_u": 11.5, "note": "The two charges differ in their bonds, so the distortion and any relaxation energy include that rebonding, which may have a barrier.", "from the edges of β-Ga₂O₃, eV": {"over_valence": 4.52, "under_conduction": -0.33}, "from the edges of amorphous Al₂O₃, eV": {"over_valence": 3.84, "under_conduction": 1.59}, "at the fixed atoms of charge −1": {"vertical_level_eV": 0.8, "relaxation_energy_eV": 3.72}, "eV in a cell of twice the area": 4.52}}, {"charges": "0/−2", "eV": {"HSE06": 3.77, "HISS": 4.58, "TASK": 2.83, "r²SCAN": 2.79}, "against β-Ga₂O₃": {"in the gap": ["HSE06", "HISS", "TASK", "r²SCAN"]}, "in_HSE06": {"both_charges_can_be_the_lowest": true, "mass_weighted_distortion_angstrom_root_u": 15.0, "note": "The two charges differ in their bonds, so the distortion and any relaxation energy include that rebonding, which may have a barrier.", "from the edges of β-Ga₂O₃, eV": {"over_valence": 3.77, "under_conduction": 0.42}, "from the edges of amorphous Al₂O₃, eV": {"over_valence": 3.09, "under_conduction": 2.34}, "eV in a cell of twice the area": 3.8}}, {"charges": "−1/−2", "eV": {"HSE06": 3.02, "HISS": 3.75, "TASK": 2.22, "r²SCAN": 2.23}, "against β-Ga₂O₃": {"in the gap": ["HSE06", "HISS", "TASK", "r²SCAN"]}, "in_HSE06": {"both_charges_can_be_the_lowest": false, "mass_weighted_distortion_angstrom_root_u": 6.4, "note": "The two charges differ in their bonds, so the distortion and any relaxation energy include that rebonding, which may have a barrier.", "from the edges of β-Ga₂O₃, eV": {"over_valence": 3.02, "under_conduction": 1.17}, "from the edges of amorphous Al₂O₃, eV": {"over_valence": 2.34, "under_conduction": 3.1}, "at the fixed atoms of charge −1": {"vertical_level_eV": 5.02}, "at the fixed atoms of charge −2": {"vertical_level_eV": 0.87, "relaxation_energy_eV": 2.14}, "eV in a cell of twice the area": 3.08}}], "U = E(q+1) + E(q−1) − 2E(q), in eV, by q": {"+1": {"HSE06": 0.52, "HISS": 0.81, "TASK": 0.37}, "0": {"HSE06": 3.3, "HISS": 3.55, "TASK": 3.04, "r²SCAN": 2.9}, "−1": {"HSE06": -1.5, "HISS": -1.67, "TASK": -1.21, "r²SCAN": -1.13}}, "charge_states": [{"charge": "+2", "formation_energy_eV": {"HSE06": -0.93, "HISS": -2.18}, "in_HSE06": {"net_spin_moment_mu_B": 0, "atoms": [{"atom": "O271", "bonds_angstrom": {"O231": 1.394, "O232": 1.438}, "bond_angles_degrees": [104.2], "iao_charge": 0.03}, {"atom": "Al162", "bonds_angstrom": {"O230": 1.762, "O211": 1.787, "O262": 1.841, "O270": 1.854}, "bond_angles_degrees": [93.4, 95.6, 99.3, 120.3, 122.0, 123.7], "iao_charge": 1.38, "iao_charge_in_the_clean_stack": 1.34}, {"atom": "O231", "bonds_angstrom": {"O271": 1.394, "Al165": 1.881, "Al163": 1.909}, "bond_angles_degrees": [99.7, 109.8, 133.2], "iao_charge": -0.4, "iao_charge_in_the_clean_stack": -0.89}, {"atom": "Al193", "bonds_angstrom": {"O264": 1.804, "O246": 1.839, "O266": 1.985, "O261": 1.985, "O221": 2.032}, "iao_charge": 1.31, "iao_charge_in_the_clean_stack": 1.28}, {"atom": "O232", "bonds_angstrom": {"O271": 1.438, "Al190": 1.863, "Al194": 2.025}, "bond_angles_degrees": [86.2, 108.1, 137.7], "iao_charge": -0.41, "iao_charge_in_the_clean_stack": -0.88}], "new_bonds_angstrom": {"O231–O271": 1.39, "O232–O271": 1.44}, "broken_bonds_angstrom": {"Al162–O231": 2.99, "Al193–O232": 2.57}, "largest_move_of_a_host_atom_angstrom": {"within 5 Å": 0.75, "beyond": 0.25}, "localised_orbitals": [{"eV": 5.62, "spin": "both", "filling": 0.0, "share_on_the_near_atoms": 0.79, "largest_shares": {"O271": 0.31, "O232": 0.25, "O231": 0.15}}], "included_correction_for_periodic_images_eV": 0.4, "near_atoms_angstrom": {"O261": [-0.56, 0.4, -0.04], "Al193": [-0.58, -1.34, -0.99], "Al179": [1.44, 0.68, -1.2], "Al175": [-1.11, 1.29, 1.55], "O264": [0.88, -0.91, -1.96], "O246": [0.07, -2.4, 0.37], "O269": [2.41, -0.26, 0.17], "Al152": [-1.55, 1.51, -1.16], "O266": [-1.92, -0.29, -2.0], "O233": [0.23, 1.84, -2.09], "O210": [1.82, 2.23, -0.16], "O212": [-1.72, -0.11, 2.51], "O248": [0.21, 1.55, 2.62], "O234": [1.01, -1.1, 2.66], "O211": [-0.91, 3.03, -0.18], "O232": [-2.8, -1.52, 0.29], "Al186": [2.76, 1.29, 1.02], "Al190": [-2.73, -1.44, 2.15], "O221": [-1.08, -3.01, -2.03], "Al163": [-0.93, -3.61, 1.15], "Al194": [-3.75, -0.56, -1.22], "O230": [-2.32, 2.64, 1.95], "O271": [-3.43, -2.8, 0.47], "O231": [-2.47, -3.72, 0.03], "Al162": [-1.93, 4.01, 0.91], "Al165": [-2.73, -3.59, -1.83], "O270": [-0.58, 5.19, 1.4], "O262": [-3.63, 4.53, 0.45]}}, "change of HSE06's formation energy in a cell of twice the area, eV": 0.01}, {"charge": "+1", "formation_energy_eV": {"HSE06": -0.22, "HISS": -1.12, "r²SCAN": 0.5}, "in_HSE06": {"net_spin_moment_mu_B": 1, "atoms": [{"atom": "O271", "bonds_angstrom": {"O261": 1.393, "Al193": 1.914, "Al179": 1.933}, "bond_angles_degrees": [99.9, 110.7, 114.3], "iao_charge": -0.41}, {"atom": "O234", "bonds_angstrom": {"Al176": 1.977, "Al173": 2.021, "Al183": 2.041}, "bond_angles_degrees": [95.2, 99.7, 164.9], "iao_charge": -0.41, "iao_charge_in_the_clean_stack": -0.91}, {"atom": "Al179", "bonds_angstrom": {"O264": 1.858, "O251": 1.926, "O233": 1.932, "O271": 1.933, "O210": 1.959, "O269": 2.019}, "iao_charge": 1.27, "iao_charge_in_the_clean_stack": 1.28}, {"atom": "O261", "bonds_angstrom": {"O271": 1.393, "Al175": 1.77, "Al152": 1.794}, "bond_angles_degrees": [117.5, 120.1, 122.2], "iao_charge": -0.45, "iao_charge_in_the_clean_stack": -0.85}, {"atom": "Al193", "bonds_angstrom": {"O271": 1.914, "O221": 1.914, "O246": 1.917, "O264": 1.924, "O232": 2.007, "O266": 2.102}, "iao_charge": 1.28, "iao_charge_in_the_clean_stack": 1.28}], "new_bonds_angstrom": {"Al179–O271": 1.93, "Al193–O271": 1.91, "O261–O271": 1.39}, "broken_bonds_angstrom": {"Al179–O261": 2.75, "Al193–O261": 2.79}, "largest_move_of_a_host_atom_angstrom": {"within 5 Å": 0.69, "beyond": 0.13}, "hirshfeld_spins": {"O234": 0.81}, "hyperfine_couplings_MHz": [{"atom": "O234", "isotope": "O-17", "isotropic": -54.2, "principal_values": [-320.3, 78.4, 79.4]}, {"atom": "O228", "isotope": "O-17", "isotropic": -9.0, "principal_values": [-21.2, -3.0, -2.9]}, {"atom": "O220", "isotope": "O-17", "isotropic": -3.0, "principal_values": [-18.3, 4.6, 4.6]}, {"atom": "O265", "isotope": "O-17", "isotropic": -6.6, "principal_values": [-16.0, -1.9, -1.8]}], "localised_orbitals": [{"eV": 2.05, "spin": "down", "filling": 0.0, "share_on_the_near_atoms": 0.83, "largest_shares": {"O234": 0.78}}], "included_correction_for_periodic_images_eV": 0.06, "near_atoms_angstrom": {"O271": [0.03, -0.02, 0.02], "O261": [-0.9, 0.99, 0.25], "Al193": [-0.66, -1.53, -0.93], "Al179": [1.39, 0.56, -1.22], "O264": [0.86, -1.04, -2.0], "O269": [2.51, -0.38, 0.17], "O246": [0.19, -2.63, 0.39], "Al152": [-1.72, 1.7, -1.17], "O233": [0.17, 1.81, -2.05], "O266": [-1.89, -0.18, -1.98], "Al175": [-1.33, 1.52, 1.88], "O210": [1.78, 2.17, -0.17], "O232": [-2.39, -1.55, 0.09], "O234": [0.98, -1.1, 2.64], "Al186": [2.74, 1.21, 0.97], "O212": [-1.81, -0.05, 2.61], "O248": [0.12, 1.56, 2.79], "Al183": [1.81, -2.39, 1.3], "Al173": [-0.3, -0.02, 3.77], "O221": [-1.17, -3.05, -1.97], "O251": [3.01, 1.07, -2.14], "Al176": [2.59, -0.6, 3.67]}}, "change of HSE06's formation energy in a cell of twice the area, eV": 0.04, "higher_forms_without_the_electronic_search": {"HSE06": [{"eV_higher": 0.53, "net_spin_moment_mu_B": 1, "new_bonds_angstrom": {"Al163–O202": 2.04, "Al165–O271": 1.98, "Al183–O269": 2.15, "O231–O271": 1.35}, "broken_bonds_angstrom": {"Al162–O231": 2.56}}], "r²SCAN": [{"eV_higher": 0.41, "net_spin_moment_mu_B": 1, "new_bonds_angstrom": {"Al163–O202": 2.11, "Al165–O271": 1.91, "O231–O271": 1.42}, "broken_bonds_angstrom": {"Al162–O231": 2.43}}, {"eV_higher": 0.93, "net_spin_moment_mu_B": 1, "new_bonds_angstrom": {"Al193–O271": 2.01, "O221–O271": 1.35}, "broken_bonds_angstrom": {"Al193–O221": 3.03}}]}}, {"charge": "0", "formation_energy_eV": {"HSE06": 1.0, "HISS": 0.75, "r²SCAN": 0.96}, "in_HSE06": {"net_spin_moment_mu_B": 0, "atoms": [{"atom": "O271", "bonds_angstrom": {"O261": 1.393, "Al193": 1.901, "Al179": 1.921}, "bond_angles_degrees": [101.4, 112.0, 115.5], "iao_charge": -0.41}, {"atom": "Al179", "bonds_angstrom": {"O264": 1.868, "O271": 1.921, "O233": 1.939, "O251": 1.941, "O269": 1.945, "O210": 1.973}, "iao_charge": 1.27, "iao_charge_in_the_clean_stack": 1.28}, {"atom": "O261", "bonds_angstrom": {"O271": 1.393, "Al175": 1.776, "Al152": 1.789}, "bond_angles_degrees": [116.4, 121.1, 122.5], "iao_charge": -0.45, "iao_charge_in_the_clean_stack": -0.85}, {"atom": "Al193", "bonds_angstrom": {"O246": 1.893, "O271": 1.901, "O221": 1.923, "O264": 1.934, "O232": 2.006, "O266": 2.123}, "iao_charge": 1.28, "iao_charge_in_the_clean_stack": 1.28}], "new_bonds_angstrom": {"Al179–O271": 1.92, "Al193–O271": 1.9, "O261–O271": 1.39}, "broken_bonds_angstrom": {"Al179–O261": 2.76, "Al193–O261": 2.8}, "largest_move_of_a_host_atom_angstrom": {"within 5 Å": 0.72, "beyond": 0.12}, "included_correction_for_periodic_images_eV": 0.0, "near_atoms_angstrom": {"O271": [0.0, 0.0, 0.0], "O261": [-0.92, 1.01, 0.26], "Al193": [-0.68, -1.52, -0.91], "Al179": [1.38, 0.58, -1.21], "O264": [0.84, -1.02, -2.0], "O269": [2.5, -0.28, 0.13], "O246": [0.13, -2.62, 0.39], "Al152": [-1.75, 1.71, -1.16], "O233": [0.15, 1.82, -2.05], "O266": [-1.92, -0.16, -1.98], "Al175": [-1.3, 1.5, 1.92], "O210": [1.76, 2.22, -0.18], "O232": [-2.42, -1.54, 0.09], "O234": [1.05, -1.15, 2.65], "O212": [-1.76, -0.08, 2.59], "Al186": [2.72, 1.27, 0.99], "O248": [0.16, 1.56, 2.77], "O221": [-1.2, -3.04, -1.98], "O251": [2.98, 1.1, -2.16]}}, "change of HSE06's formation energy in a cell of twice the area, eV": -0.01, "higher_forms_without_the_electronic_search": {"r²SCAN": [{"eV_higher": 0.46, "net_spin_moment_mu_B": 0, "new_bonds_angstrom": {"Al165–O271": 1.81, "O231–O271": 1.51}}, {"eV_higher": 0.86, "net_spin_moment_mu_B": 0, "new_bonds_angstrom": {"Al182–O271": 1.79, "O264–O271": 1.46}, "broken_bonds_angstrom": {"Al182–O264": 2.35}}, {"eV_higher": 0.92, "net_spin_moment_mu_B": 0, "new_bonds_angstrom": {"Al179–O271": 1.85, "Al182–O271": 1.97, "O264–O271": 1.49}, "broken_bonds_angstrom": {"Al179–O261": 2.45, "Al179–O264": 2.49}}, {"eV_higher": 1.01, "net_spin_moment_mu_B": 0, "new_bonds_angstrom": {"Al193–O271": 1.88, "O221–O271": 1.45}, "broken_bonds_angstrom": {"Al193–O221": 2.83}}, {"eV_higher": 1.46, "net_spin_moment_mu_B": 0, "new_bonds_angstrom": {"Ga52–O271": 1.91, "Ga57–O271": 1.84, "O136–O271": 1.44}, "broken_bonds_angstrom": {"Ga52–O136": 2.83, "Ga57–O136": 2.44}}]}}, {"charge": "−1", "formation_energy_eV": {"HSE06": 5.52, "HISS": 6.17, "r²SCAN": 4.32}, "in_HSE06": {"net_spin_moment_mu_B": 1, "atoms": [{"atom": "O271", "bonds_angstrom": {"Al182": 1.873, "Al179": 1.959, "Ga56": 2.163}, "bond_angles_degrees": [91.2, 99.6, 169.2], "iao_charge": -0.62}, {"atom": "O264", "bonds_angstrom": {"Al193": 1.789, "Al182": 1.89, "Al179": 1.916}, "bond_angles_degrees": [100.5, 114.8, 140.7], "iao_charge": -0.75, "iao_charge_in_the_clean_stack": -0.88}, {"atom": "Al179", "bonds_angstrom": {"O264": 1.916, "O251": 1.924, "O233": 1.929, "O269": 1.939, "O271": 1.959, "O210": 2.046}, "iao_charge": 1.31, "iao_charge_in_the_clean_stack": 1.28}, {"atom": "O261", "bonds_angstrom": {"Al175": 1.81, "Al152": 1.828, "Al193": 1.964}, "bond_angles_degrees": [99.3, 105.2, 136.0], "iao_charge": -0.89, "iao_charge_in_the_clean_stack": -0.85}], "new_bonds_angstrom": {"Ga56–O271": 2.16, "Al179–O271": 1.96, "Al182–O271": 1.87}, "broken_bonds_angstrom": {"Al179–O261": 2.65}, "largest_move_of_a_host_atom_angstrom": {"within 5 Å": 0.53, "beyond": 0.15}, "hirshfeld_spins": {"O271": 0.56, "O264": 0.31, "O137": 0.09}, "hyperfine_couplings_MHz": [{"atom": "O271", "isotope": "O-17", "isotropic": -46.9, "principal_values": [-256.7, 57.6, 58.4]}, {"atom": "O264", "isotope": "O-17", "isotropic": -75.8, "principal_values": [-194.2, -16.8, -16.2]}, {"atom": "O137", "isotope": "O-17", "isotropic": -33.4, "principal_values": [-66.0, -17.3, -16.8]}, {"atom": "Al179", "isotope": "Al-27", "isotropic": -36.3, "principal_values": [-37.8, -36.9, -34.2]}], "localised_orbitals": [{"eV": 1.29, "spin": "up", "filling": 1.0, "share_on_the_near_atoms": 0.86, "largest_shares": {"O271": 0.33, "O264": 0.31, "O137": 0.2, "O246": 0.05}}, {"eV": 4.99, "spin": "down", "filling": 0.0, "share_on_the_near_atoms": 0.86, "largest_shares": {"O271": 0.47, "O264": 0.27, "O137": 0.08}}], "included_correction_for_periodic_images_eV": 0.09, "near_atoms_angstrom": {"O261": [-0.73, 0.56, 0.12], "Al193": [-0.85, -1.27, -0.59], "O264": [0.75, -1.11, -1.36], "Al179": [1.49, 0.66, -1.32], "Al175": [-1.24, 1.39, 1.65], "O269": [2.49, -0.13, 0.13], "Al152": [-1.61, 1.61, -1.09], "O246": [-0.03, -2.51, 0.59], "O266": [-1.95, -0.21, -1.96], "O233": [0.2, 1.93, -2.01], "O210": [1.83, 2.33, -0.18], "O232": [-2.55, -1.58, 0.15], "O234": [1.02, -1.11, 2.66], "O212": [-1.79, -0.09, 2.55], "O248": [0.12, 1.56, 2.7], "Al186": [2.75, 1.38, 0.99], "O271": [1.17, -0.17, -3.07], "Al182": [1.82, -1.89, -2.72], "O251": [3.12, 1.27, -2.14], "Ga56": [0.38, 1.68, -3.86]}}, "change of HSE06's formation energy in a cell of twice the area, eV": -0.01, "higher_forms_without_the_electronic_search": {"HSE06": [{"eV_higher": 0.09, "net_spin_moment_mu_B": 1, "new_bonds_angstrom": {"Ga56–O271": 2.02, "Al182–O271": 1.85}, "broken_bonds_angstrom": {"Al179–O251": 2.46}}], "r²SCAN": [{"eV_higher": 0.09, "net_spin_moment_mu_B": 1, "new_bonds_angstrom": {"Ga56–O271": 2.01, "Al182–O271": 1.86}, "broken_bonds_angstrom": {"Al179–O251": 2.39}}, {"eV_higher": 0.33, "net_spin_moment_mu_B": 1, "new_bonds_angstrom": {"Al154–O263": 2.27, "Al179–O271": 1.96, "Al180–O271": 1.91, "Al182–O271": 1.86}, "broken_bonds_angstrom": {"Al179–O261": 2.85}}]}}, {"charge": "−2", "formation_energy_eV": {"HSE06": 8.54, "HISS": 9.92, "r²SCAN": 6.55}, "in_HSE06": {"net_spin_moment_mu_B": 0, "atoms": [{"atom": "O271", "bonds_angstrom": {"Al179": 1.868, "Al182": 1.928, "Al180": 2.066, "Ga56": 2.097}, "bond_angles_degrees": [88.6, 89.8, 92.0, 92.2, 130.7, 137.1], "iao_charge": -0.87}, {"atom": "Al179", "bonds_angstrom": {"O271": 1.868, "O264": 1.877, "O233": 1.881, "O269": 1.917, "O251": 1.92}, "iao_charge": 1.3, "iao_charge_in_the_clean_stack": 1.28}, {"atom": "O210", "bonds_angstrom": {"Al186": 1.754, "Al181": 1.872, "Al154": 2.061}, "bond_angles_degrees": [88.5, 98.7, 171.9], "iao_charge": -0.89, "iao_charge_in_the_clean_stack": -0.87}, {"atom": "O261", "bonds_angstrom": {"Al175": 1.787, "Al152": 1.813, "Al193": 1.973}, "bond_angles_degrees": [101.4, 104.1, 138.5], "iao_charge": -0.9, "iao_charge_in_the_clean_stack": -0.85}], "new_bonds_angstrom": {"Ga41–O137": 2.11, "Ga56–O271": 2.1, "Al154–O263": 2.23, "Al179–O271": 1.87, "Al180–O271": 2.07, "Al182–O271": 1.93, "Al191–O240": 2.28}, "broken_bonds_angstrom": {"Al179–O210": 2.43, "Al179–O261": 2.86}, "largest_move_of_a_host_atom_angstrom": {"within 5 Å": 0.85, "beyond": 0.27}, "localised_orbitals": [{"eV": 1.23, "spin": "both", "filling": 1.0, "share_on_the_near_atoms": 0.8, "largest_shares": {"O271": 0.34, "O137": 0.15, "O251": 0.12, "O223": 0.06}}, {"eV": 1.4, "spin": "both", "filling": 1.0, "share_on_the_near_atoms": 0.83, "largest_shares": {"O271": 0.28, "O264": 0.26, "O251": 0.2}}], "included_correction_for_periodic_images_eV": 0.32, "near_atoms_angstrom": {"O261": [-0.8, 0.56, 0.14], "Al193": [-0.84, -1.25, -0.64], "O264": [0.64, -0.98, -1.59], "Al179": [1.58, 0.64, -1.46], "O269": [2.43, -0.1, 0.09], "Al175": [-1.28, 1.38, 1.66], "Al152": [-1.62, 1.6, -1.1], "O246": [-0.01, -2.48, 0.55], "O233": [0.28, 1.9, -1.99], "O266": [-2.01, -0.17, -1.97], "O232": [-2.56, -1.59, 0.11], "O234": [1.01, -1.11, 2.66], "O248": [0.07, 1.55, 2.73], "O212": [-1.82, -0.11, 2.56], "O210": [1.86, 2.58, -0.02], "Al186": [2.72, 1.41, 0.97], "Al182": [1.82, -1.75, -2.76], "O271": [1.89, 0.12, -3.23], "Al181": [0.73, 3.67, -1.04], "O251": [3.23, 1.5, -1.9], "Ga56": [0.54, 1.6, -3.85], "Al154": [3.63, 2.98, -0.99], "Al180": [3.92, 0.21, -2.89]}}, "change of HSE06's formation energy in a cell of twice the area, eV": 0.06, "higher_forms_without_the_electronic_search": {"HSE06": [{"eV_higher": 0.22, "net_spin_moment_mu_B": 0, "new_bonds_angstrom": {"Ga41–O137": 1.99, "Ga51–O271": 1.95, "Ga56–O271": 1.92, "Al182–O271": 1.81}, "broken_bonds_angstrom": {"Al179–O251": 2.56, "Al193–O261": 2.43}}], "r²SCAN": [{"eV_higher": 0.2, "net_spin_moment_mu_B": 0, "new_bonds_angstrom": {"Ga41–O137": 1.97, "Ga51–O271": 1.95, "Ga56–O271": 1.93, "Al182–O271": 1.82}, "broken_bonds_angstrom": {"Al179–O251": 2.5, "Al193–O261": 2.39}}]}}], "to_add_to_HSE06's_formation_energies_eV": {"with O from amorphous Al₂O₃ that is in equilibrium with the element Al": 5.0}, "charges_tried_and_not_held": {"r²SCAN": {"+2": "a hole lay in the stack's own filled states, wholly or in part"}}, "agreement_of_the_functionals": {"formation_energies_of_one_sign": "4 of 5"}, "run_times": ["r²SCAN relaxation in our DFT code (270 atoms): 60 s on 16 vCPUs (AMD EPYC).", "search of the defect's forms with the learned potential PET-MAD, 2 runs (271 atoms): 334 to 396 s each on 16 vCPUs (AMD EPYC).", "r²SCAN single point with a search for lower states in our DFT code (270 atoms): 108 s on 16 vCPUs (AMD EPYC).", "r²SCAN rough single points on the proposed forms in our DFT code, 6 runs (271 atoms): 89 to 204 s each on 16 vCPUs (AMD EPYC, AMD EPYC 9755, Intel Xeon, Intel Xeon Platinum 8488C).", "r²SCAN relaxation in our DFT code, 32 runs (270 to 271 atoms): 11 to 33 s each on one H100.", "relaxations with a learned potential, and not DFT, 8 runs (271 atoms): 11 to 23 s each on one shared H100.", "r²SCAN single point with a search for lower states in our DFT code, 7 runs (271 atoms): 12 to 44 s each on one H100.", "HSE06 relaxation in our DFT code (270 atoms): 278 s on 16 vCPUs (AMD EPYC).", "HSE06 single point with a search for lower states in our DFT code (270 atoms): 558 s on 32 vCPUs (AMD EPYC).", "HSE06 relaxation in our DFT code, 14 runs (271 to 541 atoms): 22 to 81 s each on one H100.", "HSE06 single point with a search for lower states in our DFT code, 13 runs (271 atoms): 37 to 144 s each on one H100.", "HISS single point with a search for lower states in our DFT code, 5 runs (271 atoms): 52 to 71 s each on one H100.", "HISS single point with a search for lower states in our DFT code (270 atoms): 734 s on 32 vCPUs (AMD EPYC).", "TASK single point with a search for lower states in our DFT code, 5 runs (271 atoms): 11 to 18 s each on one H100.", "TASK single point with a search for lower states in our DFT code (270 atoms): 107 s on 16 vCPUs (AMD EPYC)."]}